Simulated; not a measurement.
{"formula": "YNi5Ga7", "space_group": "Imm2", "property": "optical response and colour of a metal", "method": {"name": "r²SCAN", "program": "dft", "known_error": "In our tests on 21 metals, its reflectance near 633 nm missed the measured one by 4 percentage points in the median, but by 19 to 28 in copper, TiN and AuAl₂, and in an earlier test by 38 in VN."}, "notes": ["The spectrum is that of independent particles, without local fields or spin–orbit coupling. The free electrons' damping isn't calculated, but taken as 0.1 eV. The transitions between bands are smeared by 0.1 eV, and their lifetimes, which would smooth peaks and dips, are left out.", "A reflectance is a flat surface's at normal incidence, and the colour is that of its mirror reflection in daylight. They and ε are means over polarisations. The film is free-standing and has that mean ε, and the sunlight is AM1.5G. The sphere is far smaller than the wavelength, and a value for a range is a mean over photon energy.", "The lowest plasmon is taken as the first energy at which ε₁ rises through zero with an ε₂ under 2, or under 5 if that zero is sharp. The strongest peak of energy loss can lie far higher. Over 8 eV ε₁ often grazes zero, so the plasmon can be many eV wide, and another zero could have counted. Its energy hasn't been tested against measurement."], "structure": {"cell": {"a": 5.018, "b": 8.572, "c": 8.352}, "sites": [["Y", "2a", 0, 0, 0], ["Ni", "2b", 0, 0.5, 0.2724], ["Ni", "8e", 0.2471, 0.2596, 0.753], ["Ga", "2a", 0, 0, 0.355], ["Ga", "2a", 0, 0, 0.6617], ["Ga", "2b", 0, 0.5, 0.7373], ["Ga", "4d", 0, 0.2974, 0.4923], ["Ga", "4d", 0, 0.3439, 0.0209]], "relaxed_in": "r²SCAN", "starting_structure": "a calculated one from the Alexandria database"}, "values": {"unscreened_plasma_energy_of_free_electrons_eV": 2.79, "least_unscreened_plasma_energy_over_polarisations_eV": 2.16, "polarisation_of_plasmon_and_onset": "along c", "lowest_plasmon_eV": 15.51, "interband_onset_eV": null, "reflectance_percent": {"450 nm": 48, "550 nm": 48, "633 nm": 48, "650 nm": 50}, "permittivity_at_633_nm": {"ε1": 0.96, "ε2": 15}, "interband_ε2": {"0.5 eV": 94, "0.75 eV": 62, "1 eV": 46, "1.25 eV": 33, "1.5 eV": 24, "2 eV": 15, "3 eV": 17, "5 eV": 12}, "colour_CIELAB": {"L*": 74, "a*": 1, "b*": 0, "C*": 1}, "sunlight_absorbed_by_an_opaque_piece_percent": 42, "daylight_through_a_10_nm_film_percent": 28, "width_of_hyperbolic_range_eV": 0.0, "absorption_of_a_small_sphere_in_water_um2_per_um3": {"400 to 700 nm": 14, "700 to 1350 nm": 5.2}, "mean_interband_ε2_from_800_to_2500_nm": 49}, "ground_state": {"method": "r²SCAN", "program": "dft", "energy_above_hull_meV_per_atom": 42, "magnetic_order": "none"}, "notes_on_the_results": {"notes": ["The free electrons' plasma energy is 2.79 eV (2.3 along a, 2.2 along b and 3.6 along c). The plasmon is given for light polarised along c, where the crystal conducts best. That polarisation's ε₁ first rises through zero at 1.95 eV, but with an ε₂ of 17 that is too damped to count as a plasmon. The lowest zero that is sharp, or has little loss, is the plasmon at 15.51 eV.", "For light polarised along c, the ε₂ of the transitions between bands is already over 1 at 0.3 eV, the lowest energy that is looked at, so no onset is given. A clear window, in which it stays under 1 just above the plasmon, is looked for only where the plasmon lies under 5 eV.", "At 633 nm, by axis, ε is 3.2 + 14i along a, −0.56 + 14i along b and 0.22 + 17i along c. Depending on the polarisation, it reflects 45% along a, 49% along b and 51% along c, a contrast of 6 points.", "The absorption of a small sphere of it in water has no strong, clear peak between 0.5 and 5 eV, but rises to 45 μm² per μm³ by 5 eV. The sphere's plasmon needs ε₁ near −3.5 and a small ε₂.", "From 3.08 eV to 4.24 eV, ε₁ is negative for one polarisation and positive for another, and that is the widest of several such stretches. But to count as hyperbolic it has to be larger in size than ε₂ in both, and no such range is 0.05 eV wide. Within that stretch it comes nearest at 3.81 eV, where ε is 0.54 + 15i along a, 2.0 + 15i along b and −1.9 + 14i along c."]}, "run_times": {"this_property": ["r²SCAN single point with independent-particle optics (13 atoms, 360 k-points, 183 bands, k·p interpolation between the k-points): 3.5 min on 4 vCPUs (AMD EPYC)."]}}